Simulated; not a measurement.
{"formula": "Zn2PtO4", "space_group": "Imma", "property": "elastic stiffness", "method": {"name": "r²SCAN, from the stresses under strains of about 1% with the atoms relaxed, at 0 K", "program": "dft", "known_error": "In our tests of r²SCAN on semiconductors and insulators without moments, the bulk modulus was typically 6% from the measured one (167 crystals), and the shear modulus 4%, mostly too high (57)."}, "notes": ["The constants are the independent ones, in Voigt's notation, with x along a and y in the plane of a and b.", "The first three moduli are a polycrystal's, as Hill's means of Reuss's and Voigt's bounds, and they give the sound speeds and the Debye temperature. The hydrostatic bulk modulus is a single crystal's, in the limit of zero pressure. The minimum conductivity is Cahill's estimate of what vibrations alone would carry in the same solid fully disordered, at high temperature, and isn't the crystal's.", "An elastically stable crystal can still have unstable vibrations.", "The values leave out spin–orbit coupling.", "The remaining notes are on the crystal's structure and ground state.", "The gap of an oxide of Zn, Cd, In or tetravalent Sn in r²SCAN is often half the real one."], "structure": {"cell": {"a": 5.882, "b": 6.129, "c": 8.672}, "sites": [["Zn", "4c", 0.25, 0.25, 0.25], ["Zn", "4e", 0, 0.25, 0.6487], ["Pt", "4a", 0, 0, 0], ["O", "8h", 0, 0.0183, 0.233], ["O", "8i", 0.2271, 0.25, 0.9989]], "relaxed_in": "r²SCAN", "starting_structure": "a calculated one from the Materials Project"}, "values": {"bulk_modulus_GPa": 171, "shear_modulus_GPa": 56.8, "young_modulus_GPa": 153, "poisson_ratio": 0.35, "elastically_stable": true, "elastic_constants_GPa": {"C11": 229, "C12": 111, "C13": 134, "C22": 331, "C23": 142, "C33": 219, "C44": 69.2, "C55": 54.9, "C66": 41.8}, "density_g_per_cm3": 8.28, "hydrostatic_bulk_modulus_GPa": 168, "bulk_modulus_bounds_GPa": [168, 173], "shear_modulus_bounds_GPa": [54.4, 59.3], "universal_anisotropy_index": 0.47, "bulk_over_shear_modulus": 3.0, "young_moduli_along_x_y_z_GPa": [144, 235, 118], "linear_compressibilities_along_x_y_z_per_TPa": [2.44, 1.22, 2.28], "longitudinal_sound_speed_km_per_s": 5.45, "transverse_sound_speed_km_per_s": 2.62, "mean_sound_speed_km_per_s": 2.95, "debye_temperature_K": 392, "minimum_lattice_thermal_conductivity_W_per_m_K": 1.2}, "ground_state": {"method": "r²SCAN", "program": "dft", "energy_above_hull_meV_per_atom": 13, "magnetic_order": "none"}, "notes_on_the_results": {"notes": ["The remaining notes are on the crystal's structure and ground state.", "The crystal lies 13 meV per atom above another structure of this formula, one built by analogy with a form of Zn₂TiO₄, in space group P4_322."]}, "run_times": {"this_property": ["r²SCAN relaxation in a fixed cell for the elastic constants, 4 runs (14 atoms, 5×5×5 k-mesh): from 5 s (1 step) to 12 s (4 steps) on 16 vCPUs (AMD EPYC), summing to 39 s.", "r²SCAN relaxation in a fixed cell for the elastic constants, 3 runs (14 atoms, 5×5×5 k-mesh): from 18 s (4 steps) to 26 s (5 steps) on 4 vCPUs (Intel Xeon 6975P-C), summing to 63 s.", "Together these used 15 vCPU-minutes."]}}